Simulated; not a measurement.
{"formula": "LaPdAu4", "space_group": "P-6m2", "property": "electron–phonon coupling and superconductivity", "method": {"name": "Harmonic phonons and their coupling to the electrons by linear response in PBEsol, with spin–orbit coupling, and then the isotropic Eliashberg equations, with an assumed μ* of 0.13, the conventional value (arXiv:cond-mat/9604124), which we take at the phonons' root mean square energy", "program": "dft", "known_error": "In our tests on 11 heavy superconductors it gave 0.4 to 3.4 times the measured transition temperatures, and typically 0.8 times."}, "notes": ["The mesh of phonons stands for a supercell 14 Å wide. The electrons' smearing of 0.4 eV, with which the phonons were calculated, can hide a weak charge-density wave. For the sums over the Fermi surface, the phonons and their coupling were interpolated onto a much denser mesh.", "A transition temperature of zero means that none was found down to 0.1 K.", "Our own script gets the gap at 0 K, which is Δ and not 2Δ, from the isotropic transition by Mitrović's fit, the coherence length from that gap, and the penetration depth from λ and the plasma energy, as means over directions for a crystal without defects.", "It's in PBEsol since we don't run r²SCAN's linear response with spin–orbit coupling."], "caution": "Some of these results are doubtful; see the notes after them.", "structure": {"cell": {"a": 5.529, "c": 4.638}, "sites": [["La", "1a", 0, 0, 0], ["Pd", "1c", "1/3", "2/3", 0], ["Au", "1e", "2/3", "1/3", 0], ["Au", "3k", 0.4989, 0.5011, 0.5]], "relaxed_in": "r²SCAN", "starting_structure": "a calculated one, made by putting other elements into a structure from the Materials Project or the Crystallography Open Database and relaxing it with the learned potential PET-OMat"}, "values": {"electron_phonon_coupling_lambda": 0.4, "lambda_by_the_element_that_moves": {"La": 0.08, "Pd": 0.04, "Au": 0.28}, "three_lowest_branches_share_of_lambda_percent": 44, "most_strongly_coupled_share_of_the_zone_that_gives_half_of_lambda_percent": 40, "superconducting_temperature_K": 0.12, "superconducting_temperature_at_other_mu_star_K": {"0.10": 0.28, "0.16": 0}, "superconducting_temperature_anisotropic_K": 0.14, "superconducting_temperature_by_mcmillans_formula_K": 0.13, "superconducting_temperature_by_allen_and_dynes_formula_K": 0.14, "superconducting_gap_meV": 0.018, "london_penetration_depth_nm": 59, "coherence_length_nm": 4600, "sommerfeld_coefficient_with_phonon_enhancement_mJ_per_K2_per_mol_of_formula_units": 8.4, "states_of_both_spins_at_fermi_level_per_eV_per_atom": 0.42, "plasma_energy_eV": 4.0, "root_mean_square_fermi_speed_1e6_m_per_s": 0.53, "coupling_weighted_logarithmic_mean_phonon_energy_meV": 6.8, "coupling_weighted_root_mean_square_phonon_energy_meV": 8.9, "lambda_times_mean_square_phonon_energy_meV2": 31, "phonon_energy_below_which_half_of_lambda_lies_meV": 6.4, "highest_phonon_energy_meV": 27}, "ground_state": {"method": "r²SCAN", "program": "dft", "energy_above_hull_meV_per_atom": 60, "magnetic_order": "none"}, "notes_on_the_results": {"notes": ["The values aren't for the structure given, but for the one to which it relaxes again in PBEsol without spin–orbit coupling, where its volume is 2.9% smaller.", "The anisotropic transition temperature is from equations that let the gap vary over the Fermi surface, and follow the density of states away from the Fermi level. At a quarter of that temperature, the middle 90% of the states at the Fermi level have gaps of 0.016 to 0.026 meV, a spread of 55% of their mean. With a transition under 1 K, that spread is unsure, and isn't among the values.", "With an eighth of the points on the mesh for the Fermi surface, λ comes out within 1%, and the transition within 0.1 K. The full mesh's density of states is within 3% of the converged one. The phonons' own mesh wasn't refined. The phonons were calculated directly at none of the wavevectors that would double the primitive cell, so an instability there could be missed."]}, "run_times": {"this_property": ["PBEsol single point, 2 runs (6 atoms): 5 s (80 k-points) and 13 s (891 k-points) on 4 vCPUs (Intel Xeon).", "PBEsol relaxation (6 atoms, 392 k-points, 5 steps): 16 s on 4 vCPUs (Intel Xeon).", "PBEsol+SOC DFPT electron–phonon coupling with its ground state, Boltzmann resistivity and Eliashberg equations (6 atoms, 6×6×6 k-mesh, 3×3×3 q-mesh, 18×18×18 fine k- and q-mesh): 22 min on 60 vCPUs (Intel Xeon).", "Together these used 22 vCPU-hours."]}}